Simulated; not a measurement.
{"formula": "Cs4LiMn3Br12", "space_group": "Im-3m", "property": "band gap", "method": {"name": "HSE06, without phonons or spin–orbit coupling", "program": "dft", "known_error": "In our tests HSE06 and r²SCAN disagreed on which magnets are half-metals, as on Co₂MnSi and Co₂FeSi, and we have no test of one spin's gap against measurement."}, "notes": ["HSE06 exaggerates a metal's splitting of the spins, and can make a half-metal of one that really has no such gap, or no moments.", "The calculation keeps the crystal's symmetry, so it could miss a gap that needs orbitals or charges to order, or atoms to pair.", "The remaining notes are on the crystal's structure and ground state.", "r²SCAN+U+rVV10 can choose the wrong magnetic order, or give one to a crystal that really has none."], "caution": "The crystal's structure or ground state is in some doubt; see the notes after the results.", "structure": {"cell": {"a": 10.687}, "sites": [["Cs", "8c", 0.25, 0.25, 0.25], ["Li", "2a", 0, 0, 0], ["Mn", "6b", 0, 0.5, 0.5], ["Br", "12d", 0.25, 0, 0.5], ["Br", "12e", 0.258, 0, 0]], "relaxed_in": "r²SCAN+U+rVV10 (U = 1.7 eV on Mn)", "starting_structure": "a calculated one from the Alexandria database"}, "values": {"band_gap_eV": 0.0, "gap_of_one_spin_eV": 4.54, "sizes_of_the_largest_moments_within_atomic_spheres_μB": {"Mn": 4.41}}, "ground_state": {"method": "r²SCAN+U+rVV10", "program": "dft", "energy_above_hull_meV_per_atom": 19, "band_gap_eV": 0.0, "magnetic_order": "ferromagnetic"}, "notes_on_the_results": {"notes": ["It is a half-metal in HSE06: the minority spin has a gap of 4.54 eV, with the Fermi level about 0.6 eV above the gap's lower edge.", "In r²SCAN+U+rVV10 it is a half-metal too.", "The remaining notes are on the crystal's structure and ground state.", "The ground state's Fermi level lies about 0.3 eV below a gap of about 2.9 eV, with 1 hole between them for every 20 atoms. A functional without exact exchange, or a high symmetry, can spread out a carrier that the real crystal traps.", "The crystal comes out as a metal with its U, which suits insulators: a U favours moments, and an order of charges or orbitals that would open a gap can be missed."]}, "run_times": {"this_property": ["HSE06 single point with band energies (20 atoms, 3×3×3 k-mesh, bands at 5 k-points, spin-polarised): 1.9 min on 16 vCPUs (Intel Xeon).", "HSE06 single point with band energies (20 atoms, 3×3×3 k-mesh, bands at 5 k-points, spin-polarised): 74 s on 32 vCPUs (Intel Xeon).", "PBEsol+U single point, 2 runs (20 atoms, 2×2×2 k-mesh, spin-polarised): 10 to 14 s each on 4 vCPUs (Intel Xeon).", "PBEsol+U search for the lowest filling of the orbitals (20 atoms, 2×2×2 k-mesh, spin-polarised, light settings): 14 s on 4 vCPUs (Intel Xeon).", "Together these used 72 vCPU-minutes."]}}